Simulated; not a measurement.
{"formula": "BaZnF4", "space_group": "Cmc2_1", "property": "the elastic constants, and the bulk, shear and Young's moduli", "method": {"name": "small strains, starting from the crystal as relaxed in PBE+D3", "program": "our DFT code", "run_in": "PBE+D3", "as_run": ["Our DFT code strained the relaxed crystal, in PBE+D3."], "by_quantity": ["bulk modulus: PBE+D3, Hill's mean"], "in_general": "The cell is strained slightly along each independent direction, its atoms are relaxed, and the elastic constants are read from the stresses, in the ground state's own method and magnetic order. The moduli are Hill's means for a dense polycrystal at 0 K. They say how a perfect crystal gives at first, and nothing of when it yields or breaks. Our DFT code, VASP or ABINIT gives the forces and stresses, and our own scripts fit the constants to them. Outside our DFT code they also relax the atoms, and they correct VASP's stress for its cutoff."}, "notes": ["Our DFT code strained the relaxed crystal, in PBE+D3."], "values": {"bulk_modulus_in_GPa": 58, "shear_modulus_in_GPa": 24, "Young's_modulus_in_GPa": 62}, "structure": {"cell": {"a": 4.222, "b": 14.727, "c": 5.89}, "sites": [["Ba", "4a", 0, 0.1489, 0], ["Zn", "4a", 0, 0.4135, 0.0415], ["F", "4a", 0, 0.0779, 0.559], ["F", "4a", 0, 0.3006, 0.2397], ["F", "4a", 0, 0.3337, 0.7682], ["F", "4a", 0, 0.4689, 0.3746]], "relaxed_in": "PBE+D3", "starting_structure": "a measured one from the Crystallography Open Database"}, "notes_on_the_results": {"notes": ["Elastic constants in GPa (atoms relaxed under strains of about 1%, x along a and y in the plane of a and b): C₁₁ = 126, C₁₂ = 43.1, C₁₃ = 62.2, C₂₂ = 70.5, C₂₃ = 35.4, C₃₃ = 75.9, C₄₄ = 16.3, C₅₅ = 39.3, C₆₆ = 26.6.", "A polycrystal, by Hill's mean: bulk modulus 57.8 GPa, shear modulus 23.6 GPa, Young's modulus 62.3 GPa, Poisson's ratio 0.32."]}, "run_times": {"this_calculation": ["Our DFT code, PBE+D3 relaxation in a fixed cell for the elastic constants, 6 runs (12 atoms, 135 k-points, 6 steps): 13 to 28 s each on 16 vCPUs (AMD EPYC), summing to 1.9 min.", "Our DFT code, PBE+D3 relaxation in a fixed cell for the elastic constants (12 atoms, 135 k-points, 3 steps): 14 s on 4 vCPUs (AMD EPYC).", "Together these used 31 vCPU-minutes."]}}